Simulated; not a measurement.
{"material": "amorphous SiO₂/largely crystalline HfO₂ with an oxide layer of Eu", "family": "dipole layers between amorphous silica and largely crystalline hafnia", "design": {"dopant": "Eu", "codopant": null, "share": 50}, "added_cations_1e14_per_cm2": {"Eu": 7.26}, "method": "Learned potentials made this structure. NEP89 quenched the two films, and PET-MAD relaxed them, and then, with every mass set to 25 u, melted the middle of the stack at 5000 K, held it at 3200 K for 4.5 ps, cooled it to 1400 K in 9 ps and then to 100 K, and relaxed it. r²SCAN in VASP at 420 eV (PAW, Γ point, dipole correction) then relaxed it for up to 12 steps, towards 0.12 eV/Å. Atoms tagged 0 stayed where the potentials put them, and those tagged 2 moved as one body. A threshold shift is the vacuum step of a blank, which is the same stack with a layer of HfO₂, less this stack's. The learned potential is poor for open 4f shells, so it melted Y in place of Eu, and only the DFT relaxation tells the two apart. There Eu is trivalent, with its 4f electrons held in the core, so their levels are left out of the gap. Our DFT code has no PAW file of Eu, Gd or Yb with 4f in the core, so VASP calculated these cells. The undoped ones are our DFT code's.", "check_against_measurements": "This method missed its check: for six elements, differences between mean shifts were 0.32 V off, where 0.25 was allowed and predicting no change gives 0.44. That supports a large change's direction, and not its size. The other quantities are unchecked. No measured shift was compared for Eu.", "limits": "There is no silicon channel, gate metal or fixed charge, and the layer was put at the interface by hand. The potentials have no explicit long-range electrostatics. PET-MAD's energies favour large dipoles more than r²SCAN's do, so it probably exaggerates differences between layers. The slab's free faces can set its gap. The melt's height is fixed by an assumed volume for each oxide, which the added thickness mostly repeats.", "note": "This is one small glass. Its step scatters from glass to glass by 0.6 to 1.2 V, depending on the layer, so only the mean of many is a prediction. A state's shares are of its weight inside VASP's PAW spheres, and another division would give other shares.", "zero_of_the_shifts": "The blank only adds HfO₂ to HfO₂, which should shift nothing, yet its vacuum step lies 0.26 ± 0.05 V from that of the stack with no layer, for an unknown cause. So the zero of these shifts is unsure by about that much, and those from the blank were mostly more negative than the measured ones.", "threshold_shift_of_all_cells_V": {"mean": -0.406, "standard_error": 0.071, "cells": 128, "mean_from_the_stack_with_no_layer": -0.141}, "r2SCAN": {"vacuum_step_hafnia_less_silica_eV": -1.039, "slab_gap_eV": 4.166, "highest_filled_state_shares": {"O": 0.92, "Si": 0.0, "Hf": 0.06, "Eu": 0.02}, "lowest_empty_state_shares": {"O": 0.17, "Si": 0.0, "Hf": 0.83, "Eu": 0.01}, "threshold_shift_V": -0.867, "largest_force_left_eV_per_angstrom": 0.154, "dopants": {"Eu": {"effective_coordination_number": 5.19, "oxygen_bond_angstrom": 2.296, "share_of_its_oxygens_on_Si": 0.47, "share_of_its_oxygens_on_Hf": 0.59}}, "Si_O_Si_bridges": 40, "oxygens_on_one_Si": 16, "O_O_bonds": 0}, "structure_from_the_learned_potentials": {"cell_angstrom": [10.5, 10.5, 29.0], "elements": "O O O O O Si O Si O O O O Si O Si O Si O Si O O O O Si O Si Si Si O Si O O O Si O Si Si O Si Si O O Si O O Si O Si O O O O O O O Si Si O O O O Si O O O O O O Si O O Si O Hf O O O O Hf Hf O O Hf O O Hf O O Hf O Hf O O O O O Hf O Hf O O O O O O O Hf O O O Hf Hf Hf O O Hf O Hf Hf O O O Hf Hf Hf O O O O O O Hf Hf Hf O O Hf O O O O O O Hf O Eu O O Eu O O O Eu Eu Eu Eu Eu O O O O O Eu O", "tags": "00010111010101100110000000010110111000000010110111001100010111111011110112222121121122112121222212112222122121122112121222111122211211121111121211111111111111111111", "positions_angstrom": [[1.98, 3.914, 7.815], [7.871, 2.614, 7.933], [5.545, 5.747, 6.437], [6.817, 9.589, 9.919], [4.013, 0.08, 5.857], [3.183, 10.48, 12.189], [3.207, 3.866, 10.26], [2.174, 4.907, 10.866], [9.98, 6.447, 5.055], [8.866, 6.585, 11.576], [4.756, 4.007, 8.204], [4.697, 3.451, 13.058], [0.583, 4.335, 8.544], [9.422, 9.391, 10.93], [4.43, 6.823, 11.181], [0.914, 9.46, 8.794], [7.845, 2.907, 6.318], [10.332, 8.326, 13.102], [1.9, 0.118, 9.414], [8.814, 4.104, 5.796], [8.344, 1.584, 5.482], [6.611, 7.559, 8.114], [1.002, 4.284, 5.401], [5.262, 9.753, 6.473], [1.362, 9.98, 6.28], [8.335, 0.04, 6.005], [10.143, 5.045, 5.895], [0.409, 4.289, 13.278], [5.351, 8.254, 5.849], [8.436, 4.994, 11.577], [8.833, 4.027, 15.763], [2.798, 0.661, 8.108], [7.658, 8.702, 12.765], [9.83, 0.5, 10.982], [2.358, 1.285, 12.782], [9.176, 7.733, 5.693], [5.084, 4.227, 6.635], [10.095, 8.07, 6.99], [2.203, 3.553, 6.227], [0.196, 9.522, 7.346], [6.27, 3.27, 6.067], [4.989, 9.603, 8.06], [6.069, 3.29, 12.215], [9.394, 0.018, 7.26], [8.677, 1.438, 10.218], [4.754, 4.094, 9.81], [2.123, 1.965, 5.922], [3.822, 4.958, 16.571], [1.744, 4.342, 12.321], [7.004, 2.054, 12.65], [6.756, 10.362, 6.344], [8.835, 9.25, 5.076], [5.128, 5.538, 10.474], [4.591, 7.132, 12.777], [10.26, 2.956, 8.717], [2.582, 0.539, 6.509], [6.294, 7.138, 6.566], [4.777, 8.004, 10.167], [7.734, 7.048, 5.886], [9.74, 0.885, 12.552], [8.426, 4.178, 10.139], [9.031, 8.224, 12.105], [3.084, 6.038, 17.579], [2.773, 6.415, 11.182], [2.959, 10.256, 10.567], [10.331, 5.324, 7.498], [5.694, 3.044, 10.604], [0.871, 5.083, 9.948], [8.748, 2.785, 9.29], [9.517, 4.106, 12.486], [3.7, 4.014, 5.818], [5.847, 8.679, 9.089], [10.459, 0.919, 18.781], [1.976, 7.35, 22.417], [5.474, 0.667, 23.945], [0.226, 0.98, 22.119], [5.473, 3.474, 23.883], [2.054, 7.091, 20.338], [8.977, 2.1, 22.412], [3.067, 2.774, 14.022], [0.304, 6.451, 17.092], [1.974, 0.667, 23.94], [3.936, 2.974, 19.377], [4.466, 4.827, 19.726], [5.478, 8.727, 23.891], [5.477, 7.351, 22.422], [9.685, 4.724, 19.482], [3.338, 8.548, 18.355], [3.727, 10.015, 23.517], [7.127, 3.076, 18.556], [0.228, 10.017, 23.515], [4.745, 0.014, 12.46], [3.726, 0.981, 22.125], [8.976, 5.914, 23.942], [5.471, 5.913, 23.945], [7.23, 8.759, 21.94], [4.755, 7.536, 14.8], [0.226, 6.233, 22.123], [0.298, 2.838, 19.489], [8.557, 10.118, 19.995], [1.974, 5.913, 23.938], [3.726, 6.234, 22.122], [1.972, 3.474, 23.878], [7.225, 6.235, 22.13], [5.128, 5.784, 15.877], [3.719, 3.503, 21.928], [0.223, 4.763, 23.507], [5.504, 2.162, 20.33], [0.226, 8.754, 21.937], [8.868, 7.387, 20.343], [1.738, 7.92, 17.083], [3.722, 4.764, 23.509], [5.475, 2.099, 22.416], [8.796, 2.384, 20.309], [5.879, 10.074, 19.862], [7.227, 10.017, 23.521], [2.126, 2.529, 20.24], [1.975, 2.099, 22.409], [7.79, 4.285, 19.923], [1.979, 8.725, 23.886], [8.975, 3.475, 23.881], [0.221, 3.505, 21.924], [3.816, 9.996, 19.65], [7.214, 8.54, 19.755], [0.183, 9.821, 20.075], [4.061, 1.015, 18.393], [7.224, 3.508, 21.93], [7.226, 0.984, 22.131], [8.978, 8.726, 23.894], [2.84, 7.479, 15.237], [3.562, 1.511, 15.293], [7.224, 4.764, 23.514], [9.365, 6.684, 18.524], [3.721, 6.617, 19.527], [0.25, 8.566, 18.542], [8.981, 0.668, 23.942], [7.197, 1.162, 19.494], [7.568, 5.662, 18.431], [7.293, 0.501, 17.662], [5.474, 7.467, 20.215], [2.813, 4.418, 15.41], [3.735, 8.757, 21.935], [0.835, 9.257, 15.988], [8.977, 7.353, 22.422], [0.737, 0.926, 10.267], [1.731, 7.273, 13.282], [1.092, 3.416, 17.864], [9.469, 0.672, 15.334], [0.456, 4.442, 16.162], [2.386, 9.292, 12.986], [6.607, 2.34, 15.542], [7.012, 4.666, 12.313], [9.339, 10.129, 17.195], [8.48, 2.306, 14.374], [6.843, 4.169, 16.682], [6.756, 10.439, 11.825], [0.612, 10.459, 14.047], [0.459, 5.649, 14.115], [0.732, 3.027, 14.25], [5.338, 9.165, 15.539], [4.476, 3.698, 17.376], [8.126, 8.212, 17.943], [5.307, 0.766, 16.348], [2.03, 10.316, 20.349]]}, "structure_after_r2SCAN": {"cell_angstrom": [10.5, 10.5, 29.0], "elements": "O O O O O Si O Si O O O O Si O Si O Si O Si O O O O Si O Si Si Si O Si O O O Si O Si Si O Si Si O O Si O O Si O Si O O O O O O O Si Si O O O O Si O O O O O O Si O O Si O Hf O O O O Hf Hf O O Hf O O Hf O O Hf O Hf O O O O O Hf O Hf O O O O O O O Hf O O O Hf Hf Hf O O Hf O Hf Hf O O O Hf Hf Hf O O O O O O Hf Hf Hf O O Hf O O O O O O Hf O Eu O O Eu O O O Eu Eu Eu Eu Eu O O O O O Eu O", "tags": "00010111010101100110000000010110111000000010110111001100010111111011110112222121121122112121222212112222122121122112121222111122211211121111121211111111111111111111", "positions_angstrom": [[1.98, 3.914, 7.815], [7.871, 2.614, 7.933], [5.545, 5.747, 6.437], [7.001, 9.668, 9.736], [4.013, 0.08, 5.857], [3.399, 10.421, 12.078], [3.31, 3.911, 10.298], [2.278, 5.013, 10.79], [9.98, 6.447, 5.055], [9.045, 6.562, 11.504], [4.756, 4.007, 8.204], [4.88, 3.44, 13.014], [0.583, 4.335, 8.544], [9.51, 9.4, 10.902], [4.579, 6.84, 11.099], [0.914, 9.46, 8.794], [7.845, 2.907, 6.318], [10.576, 8.289, 12.978], [1.953, 0.081, 9.399], [8.814, 4.104, 5.796], [8.344, 1.584, 5.482], [6.611, 7.559, 8.114], [1.002, 4.284, 5.401], [5.262, 9.753, 6.473], [1.362, 9.98, 6.28], [8.335, 0.04, 6.005], [10.143, 5.045, 5.895], [0.578, 4.354, 13.278], [5.351, 8.254, 5.849], [8.589, 4.991, 11.55], [9.196, 3.926, 15.717], [2.798, 0.661, 8.108], [7.843, 8.597, 12.745], [9.945, 0.5, 10.947], [2.596, 1.257, 12.639], [9.176, 7.733, 5.693], [5.084, 4.227, 6.635], [10.095, 8.07, 6.99], [2.203, 3.553, 6.227], [0.196, 9.522, 7.346], [6.27, 3.27, 6.067], [4.989, 9.603, 8.06], [6.244, 3.288, 12.17], [9.394, 0.018, 7.26], [8.761, 1.419, 10.206], [4.85, 4.106, 9.799], [2.123, 1.965, 5.922], [4.163, 4.85, 16.439], [1.883, 4.646, 12.316], [7.195, 2.062, 12.56], [6.756, 10.362, 6.344], [8.835, 9.25, 5.076], [5.275, 5.57, 10.375], [4.728, 7.023, 12.705], [10.26, 2.956, 8.717], [2.582, 0.539, 6.509], [6.294, 7.138, 6.566], [4.982, 8.093, 10.222], [7.734, 7.048, 5.886], [9.885, 0.857, 12.519], [8.496, 4.168, 10.127], [9.229, 8.179, 12.062], [3.48, 5.934, 17.47], [2.925, 6.512, 10.983], [3.036, 10.158, 10.495], [10.331, 5.324, 7.498], [5.824, 3.071, 10.565], [0.933, 5.093, 9.925], [8.76, 2.768, 9.283], [9.706, 4.129, 12.449], [3.7, 4.014, 5.818], [5.943, 8.739, 9.054], [10.994, 0.845, 18.663], [2.47, 7.219, 22.234], [5.968, 0.536, 23.762], [0.72, 0.849, 21.936], [5.967, 3.343, 23.7], [2.524, 6.917, 20.175], [9.471, 1.968, 22.229], [3.268, 2.715, 13.92], [0.764, 6.377, 17.002], [2.468, 0.536, 23.757], [4.331, 2.838, 19.214], [4.919, 4.686, 19.517], [5.972, 8.596, 23.708], [5.971, 7.22, 22.239], [10.176, 4.571, 19.194], [3.812, 8.434, 18.247], [4.221, 9.884, 23.334], [7.559, 2.966, 18.439], [0.722, 9.886, 23.332], [4.963, 0.002, 12.295], [4.22, 0.85, 21.942], [9.47, 5.783, 23.759], [5.965, 5.782, 23.762], [7.724, 8.628, 21.757], [5.106, 7.435, 14.672], [0.72, 6.102, 21.94], [0.817, 2.725, 19.384], [9.024, 10.012, 19.748], [2.468, 5.782, 23.755], [4.22, 6.103, 21.939], [2.466, 3.343, 23.695], [7.719, 6.104, 21.947], [5.459, 5.686, 15.74], [4.213, 3.372, 21.745], [0.717, 4.632, 23.324], [5.94, 2.051, 20.165], [0.72, 8.623, 21.754], [9.346, 7.293, 20.198], [2.171, 7.832, 17.009], [4.216, 4.633, 23.326], [5.969, 1.968, 22.233], [9.285, 2.262, 20.142], [6.348, 9.955, 19.754], [7.721, 9.886, 23.338], [2.6, 2.333, 20.156], [2.469, 1.968, 22.226], [8.284, 4.145, 19.771], [2.473, 8.594, 23.703], [9.468, 3.344, 23.698], [0.715, 3.374, 21.741], [4.294, 9.842, 19.572], [7.67, 8.423, 19.604], [0.658, 9.756, 19.956], [4.458, 0.886, 18.32], [7.718, 3.377, 21.747], [7.72, 0.853, 21.948], [9.472, 8.595, 23.711], [3.234, 7.395, 15.19], [3.73, 1.418, 15.16], [7.718, 4.633, 23.331], [9.83, 6.585, 18.413], [4.2, 6.479, 19.38], [0.726, 8.466, 18.464], [9.475, 0.537, 23.759], [7.62, 1.055, 19.355], [8.009, 5.575, 18.398], [7.649, 0.396, 17.539], [5.944, 7.351, 20.051], [3.115, 4.36, 15.285], [4.228, 8.626, 21.752], [1.232, 9.114, 15.867], [9.471, 7.222, 22.239], [0.843, 0.945, 10.247], [1.998, 7.168, 13.289], [1.818, 3.317, 17.869], [9.836, 0.663, 15.3], [0.833, 4.298, 16.203], [2.688, 9.229, 12.929], [6.889, 2.277, 15.432], [7.172, 4.677, 12.308], [9.738, 10.004, 17.126], [8.774, 2.247, 14.259], [7.181, 4.144, 16.592], [7.019, 10.413, 11.73], [0.936, 10.424, 13.978], [0.587, 5.64, 14.217], [1.019, 3.019, 14.104], [5.687, 9.073, 15.368], [4.813, 3.561, 17.203], [8.569, 8.057, 17.803], [5.574, 0.684, 16.237], [2.512, 10.152, 20.247]]}, "run_times": ["melt and quench of 2 cells with the learned potential PET-MAD, 64 runs (164 atoms): 2,331 to 5,099 s each on 4 vCPUs (AMD EPYC, Intel Xeon).", "r²SCAN relaxation in VASP, 128 runs (164 atoms): 930 to 4,250 s each on 16 vCPUs (AMD EPYC, Intel Xeon).", "HSE06 single point in VASP, 4 runs (164 atoms): 1,273 to 1,551 s each on 16 vCPUs (AMD EPYC)."]}